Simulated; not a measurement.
{"title": "Dissociative adsorption, on bare TiN(100): MgCp₂ dissociates at its bond to Cp", "sort": "dissociative adsorption", "process": "Steps of this sort occur in chemical vapour and atomic layer deposition. These molecules and this surface are one of many combinations that were calculated for comparison, and need not be a working process.", "equation": "MgCp₂ → Mg(C₅H₅)* + C₅H₅*", "notation": "A star marks what is bound to the surface. Cp is cyclopentadienyl.", "surface": "bare TiN(100)", "molecules": ["MgCp₂, bis(cyclopentadienyl)magnesium"], "series": [{"series": "on several surfaces: MgCp₂ dissociates at its bond to Cp", "what_changes": "the surface", "here": "bare TiN(100)"}, {"series": "on bare TiN(100): M(C₅H₅)₂ dissociates at its bond to Cp", "what_changes": "the central atom M", "here": "Mg"}], "method": {"slab": "The slab was cut from the bulk crystal, with 4 atomic layers. The lowest 2 are held at the bulk's places. The cell has r²SCAN+rVV10's own lattice constants. For this record DFT relaxed all but the 52 held atoms of the slab's 104 (Ti₅₂N₅₂), in a periodic cell of 10.77 by 10.77 Å at 90° (1.16 nm²) that is 27.5 Å high.", "dft": "Plane-wave PAW DFT in our DFT code, with a cutoff of 510 eV (around which the plane waves fade out), a 3×3 mesh of k-points centred on Γ, Gaussian smearing of 0.2 eV and a dipole correction. Each gas is one molecule in a box, at the same cutoff. Structures were converged on r²SCAN+rVV10's own forces, to 0.03 eV/Å unless a doubt says otherwise, by our optimiser, in which a learned potential only chooses the next point. Each energy is then a single point with a search for lower electronic states, magnetic ones included. The values in rev-vdW-DF2 and RPBE are such single points on r²SCAN+rVV10's structures, and not those methods' own minima or saddles. RPBE has no dispersion term, so can put a state that dispersion binds, as it does a large adsorbed molecule, far too high.", "search": "Paths were searched with the potential PET-MAD (PET-MAD-S 1.6, learned from r²SCAN without spin), with D3(BJ) added. From 6 choices of reacting atoms it relaxed 283 poses with the bonds half made, tried to climb from 38 of them to saddles, and drove the bonds from 52 other starts, and found 59 paths, repeats included. The choices were of these sorts: with the molecule's Mg brought to an N atom bonded to five Ti, and its C to a Ti atom bonded to five N; over one Ti atom; with the molecule's Mg brought to a Ti atom bonded to five N, and its C to a Ti atom bonded to five N. A second learned potential made 168 further searches for saddles and relaxed 200 poses of the adsorbed gas. The path that is given began as the second potential's proposal. 7 of the lowest paths were then tried in DFT. The record gives one that runs downhill from the gas if there is one, and otherwise the lowest, preferring those without side reactions. Each saddle has a negative curvature in DFT, and was followed down on both sides. A lower path, or another reaction altogether, may exist. Any barrier between the gas and the path's start wasn't searched for in DFT.", "warnings": "The optimiser's points go through the program's interface for dynamics, which can warn of a trajectory's energy whenever the search jumps to an unrelated structure. A real change of electronic state at a given structure shows against its single point, and is then listed as a doubt."}, "known_errors": ["This sort of step missed our check against measurements. Against 10 barriers from the gas to the dissociation of H₂, CH₄ and NH₃ on elemental metals, derived from experiments, r²SCAN+rVV10 was off by 0.34 eV on average (55% of their mean size), and too low in 9. Of 24 differences over 0.3 eV between those cases, r²SCAN+rVV10 had the right sign in 24, and was off by 0.26 eV (35%) on average. Most of the references are for a rigid face, where ours relaxes. That of H₂ on Ru is on the way in from the gas, where ours is a later saddle. No precursor was checked.", "In 97 random steps of this kind, searched with one potential, a second search with twice the tries found a path more than 0.1 eV lower, or one with no barrier, in 16, where barriers averaged 0.9 eV. Three slower ones hadn't ended, and neither search can find a mechanism that wasn't among its routes.", "On our structures, mostly of non-metals, VASP's single points repeated 133 of r²SCAN+rVV10's barriers to 0.008 eV on average (1% of their mean size), and 159 reaction energies to 0.012 eV (1%). A finer k-mesh moved such values by under 0.01 eV on average (under 1%), and by 0.17 eV at most.", "Reactions weren't tested so.", "Energies are electronic ones, extrapolated to no smearing, with no zero-point, thermal or entropy terms and no spin–orbit coupling. They hold for this slab and coverage, and the slab's size wasn't varied for this case."], "doubts": ["Some of these results are doubtful; see the notes after them."], "reacting_bonds": {"site_and_mechanism": "with the molecule's Mg brought to a Ti atom bonded to five N, and its C to a Ti atom bonded to five N", "bonds_to_break": ["Mg105–C116", "Mg105–C117", "Mg105–C118", "Mg105–C119", "Mg105–C120"], "pairs_that_the_search_drew_together": ["Mg105–Ti82", "C116–Ti86"]}, "outcome": "One saddle was found on the path.", "values": [{"quantity": "barrier, for a later part of the step", "definition": "The energy of the saddle less that of the path's start.", "eV": null}, {"quantity": "saddle's energy from the gas, for a later part of the step", "definition": "The energy of the saddle less that of the reactants apart. It's negative where the saddle lies below the gas's level.", "eV": null}, {"quantity": "reverse barrier, for a part of the step", "definition": "The energy of the saddle less that of the path's end.", "eV": null}, {"quantity": "largest rise", "definition": "Each method's own largest rise from one state to a later one, between the reactants and the products, among the states that it calculated. In r²SCAN+rVV10 it's from the path's start to the saddle.", "eV": null}, {"quantity": "reaction energy", "definition": "The energy of the path's end less that of the reactants apart. It's negative where the step releases energy. The product is the minimum in which this path ends, and may not be the lowest.", "eV": {"rev-vdW-DF2": -0.79, "RPBE": 1.11}}], "notes": ["A separate search over sites and conformers found no product of this equation alone that lies more than 0.05 eV below this path's.", "The first search's path had its top at -0.48 eV from the reactants apart in r²SCAN+rVV10, and a saddle at which none of the step's bonds was clearly changing. So the search was repeated from another seed. That gave a path whose saddles and end reach -0.50 eV, and whose last energy, with any further reactions, is -0.95 eV. It was less sound or not clearly better, so this record gives the first. The first's last energy is -0.93 eV.", "No rate is given, since the barrier or the vibrations that were calculated don't support one."], "states": {"about": "All of these are r²SCAN+rVV10's, unless a key names another method. An atom's number is its place in the cell, and a bonded neighbour is any atom within about 1.3 times the sum of the covalent radii, which at a saddle can be a mere contact. Energies count from the surface before the step, with any arriving gas far away. An imaginary wavenumber is from DFT's curvature along a direction that the optimiser's model gave, so its size is a lower limit. Atoms' moments are Hirshfeld's. Where a molecule has no bound empty level, its LUMO is a state of its box. A d band's centre is taken from 10 eV below the Fermi level to 5 eV above. The dipole is the whole cell's, and is positive where its positive end is on top.", "in_order": [{"state": "the surface before the step", "is": "a minimum", "bonded_neighbours_Å": {"Ti82": "N69 2.00, N104 2.12, N95 2.12, N103 2.12, N94 2.12", "Ti86": "N73 2.00, N93 2.12, N94 2.12, N95 2.12, N99 2.12"}, "bader_charges_e": {"Ti82": 1.84, "Ti86": 1.84}, "work_function_eV": 2.79, "d_band_centres_from_the_fermi_level_eV": {"Ti82": 0.6, "Ti86": 0.6}, "dipole_e_Å": -0.14}, {"state": "the arriving gas", "is": "a molecule of MgC₁₀H₁₀", "lengths_Å": {"Mg105–C116": 2.32, "Mg105–C117": 2.32, "Mg105–C118": 2.32, "Mg105–C119": 2.32, "Mg105–C120": 2.32}, "bonded_neighbours_Å": {"Mg105": "10 C at 2.32 to 2.32", "C116": "H121 1.08, C117 1.42, C120 1.42, Mg105 2.32", "C117": "H122 1.08, C116 1.42, C118 1.42, Mg105 2.32", "C118": "H123 1.08, C119 1.42, C117 1.42, Mg105 2.32", "C119": "H124 1.08, C120 1.42, C118 1.42, Mg105 2.32", "C120": "H125 1.08, C119 1.42, C116 1.42, Mg105 2.32"}, "bader_charges_e": {"Mg105": 1.71, "C116": -0.2, "C117": -0.2, "C118": -0.2, "C119": -0.2, "C120": -0.2}, "homo_lumo_gap_eV": {"r²SCAN+rVV10": 5.27}}, {"state": "the path's start", "is": "a minimum", "energy_eV": -1.07, "lengths_Å": {"Mg105–C116": 2.69, "Mg105–C117": 3.91, "Mg105–C118": 4.33, "Mg105–C119": 3.57, "Mg105–C120": 2.33, "Mg105–Ti82": 3.2, "C116–Ti86": 3.49}, "bonded_neighbours_Å": {"Ti82": "N69 2.04, N104 2.08, N95 2.13, N103 2.13, N94 2.18", "Ti86": "N73 2.00, N99 2.06, N93 2.09, N95 2.14, N94 2.19", "Mg105": "N94 2.07, C120 2.33, C108 2.37, C107 2.38, C109 2.38, C106 2.39, C110 2.39, C116 2.69", "C116": "H121 1.08, C117 1.40, C120 1.44, Mg105 2.69", "C117": "H122 1.09, C116 1.40, C118 1.42", "C118": "H123 1.08, C119 1.40, C117 1.42", "C119": "H124 1.08, C118 1.40, C120 1.42", "C120": "H125 1.09, C119 1.42, C116 1.44, Mg105 2.33"}, "bader_charges_e": {"Ti82": 1.82, "Ti86": 1.8, "Mg105": 1.69, "C116": -0.16, "C117": -0.09, "C118": -0.14, "C119": -0.07, "C120": -0.35, "sum over the atoms from the gas": 0.08}, "work_function_eV": 3.03, "dipole_e_Å": -0.31, "other_bonds_since_the_reactants": "N94–Mg105 formed"}, {"state": "the saddle", "is": "a saddle", "energy_eV": -0.49, "lengths_Å": {"Mg105–C116": 3.84, "Mg105–C117": 5.25, "Mg105–C118": 5.72, "Mg105–C119": 4.83, "Mg105–C120": 3.5, "Mg105–Ti82": 3.1, "C116–Ti86": 2.94}, "imaginary_wavenumber_per_cm": 63, "bonded_neighbours_Å": {"Ti82": "N69 2.01, N104 2.09, N95 2.10, N103 2.14, N94 2.15", "Ti86": "N73 2.03, N93 2.10, N94 2.11, N99 2.12, N95 2.15", "Mg105": "C110 2.33, C106 2.34, C109 2.37, C107 2.39, C108 2.40, N94 2.56", "C116": "H121 1.08, C120 1.40, C117 1.42", "C117": "H122 1.09, C118 1.42, C116 1.42, Ti85 2.59", "C118": "H123 1.08, C119 1.40, C117 1.42", "C119": "H124 1.08, C118 1.40, C120 1.42", "C120": "H125 1.09, C116 1.40, C119 1.42"}, "bader_charges_e": {"Ti82": 1.82, "Ti86": 1.86, "Mg105": 1.4, "C116": -0.12, "C117": -0.19, "C118": -0.1, "C119": -0.14, "C120": -0.12, "sum over the atoms from the gas": -0.12}, "moments_muB": {"cell": 0.46, "Ti82": 0.01, "Ti86": -0.04, "Mg105": 0.22, "C116": 0.0, "C117": 0.0, "C118": 0.0, "C119": 0.0, "C120": 0.0}, "work_function_eV": 3.43, "dipole_e_Å": -0.56, "other_bonds_since_the_reactants": "Ti85–C117 and N94–Mg105 formed"}, {"state": "the path's end", "is": "a minimum", "lengths_Å": {"Mg105–C116": 5.22, "Mg105–C117": 5.25, "Mg105–C118": 6.19, "Mg105–C119": 6.16, "Mg105–C120": 4.85, "Mg105–Ti82": 3.27, "C116–Ti86": 2.63}, "bonded_neighbours_Å": {"Ti82": "N69 2.02, N95 2.09, N94 2.11, N103 2.12, N104 2.13", "Ti86": "N73 2.05, N93 2.09, N99 2.11, N94 2.13, N95 2.15, C116 2.63", "Mg105": "N103 2.14, C107 2.36, C106 2.36, C108 2.37, C110 2.38, C109 2.38", "C116": "H121 1.09, C117 1.42, C120 1.42, Ti86 2.63", "C117": "H122 1.09, C118 1.41, C116 1.42", "C118": "H123 1.08, C119 1.41, C117 1.41", "C119": "H124 1.08, C118 1.41, C120 1.41", "C120": "H125 1.08, C119 1.41, C116 1.42"}, "bader_charges_e": {"Ti82": 1.85, "Ti86": 1.87, "Mg105": 1.39, "C116": -0.17, "C117": -0.15, "C118": -0.12, "C119": -0.11, "C120": -0.15, "sum over the atoms from the gas": -0.09}, "moments_muB": {"cell": 0.04, "Ti82": -0.02, "Ti86": 0.01, "Mg105": 0.03, "C116": 0.0, "C117": 0.0, "C118": 0.0, "C119": 0.0, "C120": 0.0}, "work_function_eV": 3.44, "dipole_e_Å": -0.57, "other_bonds_since_the_reactants": "N103–Mg105 formed"}]}, "structures": {"about": "Positions in Å of the reacting groups and the atoms that hold them, with the vacuum along +z. The slab is periodic in its plane, so two bonded atoms may be printed a cell apart. The minima and saddles are r²SCAN+rVV10's.", "the path's start": "N69 9.94 4.14 10.24; N73 12.43 2.48 10.24; Ti82 9.93 4.18 12.28; Ti85 14.91 0.82 12.27; Ti86 12.49 2.48 12.23; N93 12.84 0.42 12.28; N94 10.37 2.06 12.54; N95 12.02 4.57 12.39; N99 14.50 2.90 12.39; N103 7.86 3.73 12.36; N104 9.52 6.22 12.38; Mg105 10.53 2.07 14.61; C106 9.14 2.44 16.51; C107 8.61 3.20 15.45; C108 9.57 4.19 15.10; C109 10.69 4.03 15.96; C110 10.43 2.95 16.83; H111 8.65 1.61 17.01; H112 7.64 3.09 15.00; H113 9.42 5.03 14.44; H114 11.58 4.64 15.95; H115 11.09 2.57 17.59; C116 12.91 1.11 15.42; C117 14.00 0.33 15.05; C118 13.56 -1.01 14.88; C119 12.18 -1.05 15.11; C120 11.74 0.26 15.43; H121 12.96 2.14 15.75; H122 15.03 0.67 15.01; H123 14.20 -1.88 14.74; H124 11.56 -1.93 15.13; H125 10.87 0.41 16.06", "the saddle": "N69 9.94 4.14 10.25; N73 12.42 2.48 10.26; Ti82 9.96 4.18 12.26; Ti85 14.89 0.82 12.32; Ti86 12.43 2.46 12.29; N93 12.84 0.40 12.23; N94 10.37 2.08 12.46; N95 12.02 4.57 12.39; N99 14.50 2.91 12.37; N103 7.86 3.74 12.38; N104 9.53 6.22 12.37; Mg105 9.29 2.46 14.75; C106 9.11 3.15 16.98; C107 8.51 4.18 16.22; C108 9.51 4.76 15.41; C109 10.74 4.09 15.67; C110 10.48 3.09 16.65; H111 8.61 2.52 17.71; H112 7.47 4.47 16.25; H113 9.39 5.61 14.75; H114 11.69 4.34 15.24; H115 11.22 2.42 17.07; C116 12.96 1.34 14.95; C117 14.25 0.76 14.83; C118 14.09 -0.65 14.88; C119 12.72 -0.94 14.97; C120 12.02 0.30 15.03; H121 12.76 2.40 15.07; H122 15.19 1.29 14.95; H123 14.89 -1.37 14.93; H124 12.28 -1.92 15.12; H125 10.95 0.39 15.23", "the path's end": "N69 9.94 4.14 10.25; N73 12.43 2.48 10.25; Ti82 9.97 4.15 12.27; Ti85 14.88 0.81 12.29; Ti86 12.44 2.45 12.31; N93 12.84 0.40 12.21; N94 10.35 2.07 12.37; N95 12.02 4.56 12.40; N99 14.50 2.91 12.37; N103 7.89 3.76 12.42; N104 9.54 6.23 12.35; Mg105 7.73 3.48 14.54; C106 8.24 3.82 16.83; C107 7.64 5.01 16.33; C108 8.51 5.56 15.36; C109 9.64 4.71 15.25; C110 9.47 3.64 16.15; H111 7.83 3.17 17.58; H112 6.70 5.43 16.66; H113 8.36 6.51 14.85; H114 10.54 4.91 14.67; H115 10.17 2.83 16.32; C116 12.60 1.63 14.80; C117 13.88 1.01 14.87; C118 13.68 -0.39 14.97; C119 12.29 -0.64 14.97; C120 11.62 0.60 14.87; H121 12.42 2.69 14.92; H122 14.83 1.53 14.97; H123 14.46 -1.12 15.10; H124 11.82 -1.60 15.10; H125 10.55 0.76 14.97"}, "notes_on_the_results": {"doubts": ["At the path's start Mg105–C117, Mg105–C118 and Mg105–C119 parted already. No saddle was located for that, and one may lie higher.", "Another proposed path, which might be lower, came to nothing in DFT. The path has a hump, at which no saddle was found.", "At the saddle none of the step's own bonds is clearly forming or breaking: each is either well beyond a bond's length or little changed by the unstable mode, in which Mg105 moves most. So it's either a very loose saddle or that of another motion on the way, such as a group's turning. Values that rest on it are this path's, and a better path may lie lower.", "The single point of the saddle has a force of 0.21 eV/Å, where the run that made its structure had 0.02. That run had no spin, and the single point has moments.", "The single point of the path's end has a force of 0.10 eV/Å, where the run that made its structure had 0.01. That run had no spin, and the single point has moments."]}, "run_times": ["search for the step's paths with the learned potential PET-MAD and D3(BJ), 2 runs (125 atoms): 8,106 to 11,292 s each on 16 vCPUs (AMD EPYC, Intel Xeon).", "first guesses at the step's saddles with the learned potential PET-MAD and D3(BJ), 2 runs (125 atoms): 510 to 562 s each on 16 vCPUs (AMD EPYC).", "searches for saddles and their ends with a learned potential, and not DFT, 6 runs (125 atoms): 16 to 463 s each on one shared H100.", "turning groups about their bonds, with no energies, 2 runs: 2 s each on 4 vCPUs (Intel Xeon).", "relaxations with a learned potential, and not DFT, 3 runs (125 atoms): 21 to 50 s each on one shared H100.", "checks of the proposed structures with the learned potential PET-MAD and D3(BJ), 3 runs (125 atoms): 23 to 290 s each on 8 vCPUs (AMD EPYC, Intel Xeon).", "r²SCAN+rVV10 relaxation in our DFT code, with the learned potential PET-MAD choosing the steps, 10 runs (104 to 125 atoms): 175 to 845 s each on 16 vCPUs (AMD EPYC, Intel Xeon).", "r²SCAN+rVV10 single point in our DFT code, with a search for lower electronic states, 18 runs (104 to 125 atoms): 741 to 3,804 s each on 16 vCPUs (AMD EPYC, Intel Xeon, Intel Xeon 6975P-C).", "r²SCAN+rVV10 relaxation of a molecule in our DFT code, with the learned potential PET-MAD choosing the steps (21 atoms): 48 s on 8 vCPUs (AMD EPYC).", "r²SCAN+rVV10 single point of a molecule in our DFT code, with a search for lower electronic states (21 atoms): 54 s on 8 vCPUs (AMD EPYC).", "r²SCAN+rVV10 search for saddles and their ends in our DFT code, with the learned potential PET-MAD choosing the steps, 2 runs (125 atoms): 34,149 to 42,473 s each on 16 vCPUs (Intel Xeon).", "search for the lowest product with the learned potential PET-MAD and D3(BJ) (125 atoms): 478 s on 16 vCPUs (AMD EPYC).", "rev-vdW-DF2 single point of a molecule in our DFT code, with a search for lower electronic states (21 atoms): 42 s on 8 vCPUs (AMD EPYC).", "RPBE single point of a molecule in our DFT code, with a search for lower electronic states (21 atoms): 18 s on 8 vCPUs (AMD EPYC).", "rev-vdW-DF2 single point in our DFT code, with a search for lower electronic states (104 atoms): 595 s on 16 vCPUs (AMD EPYC).", "RPBE single point in our DFT code, with a search for lower electronic states (104 atoms): 486 s on 16 vCPUs (AMD EPYC).", "rev-vdW-DF2 single points on 3 structures in our DFT code, with a search for lower electronic states (125 atoms): 1,413 s on 32 vCPUs (Intel Xeon).", "RPBE single points on 3 structures in our DFT code, with a search for lower electronic states (125 atoms): 2,992 s on 32 vCPUs (Intel Xeon).", "r²SCAN+rVV10 force constants by finite differences in our DFT code, 10 runs (104 to 125 atoms): 947 to 6,503 s each on 16 vCPUs (Intel Xeon, Intel Xeon 6975P-C).", "r²SCAN+rVV10 force constants by finite differences in our DFT code (21 atoms): 420 s on 8 vCPUs (AMD EPYC).", "rev-vdW-DF2 single points on 5 structures in our DFT code, with a search for lower electronic states (125 atoms): 1,122 s on 32 vCPUs (AMD EPYC).", "RPBE single points on 5 structures in our DFT code, with a search for lower electronic states (125 atoms): 1,448 s on 32 vCPUs (Intel Xeon)."]}